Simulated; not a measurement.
{"formula": "Rb3Ce2YS6", "space_group": "C2/m", "property": "magnetic ordering temperature, exchange couplings and magnons", "method": {"name": "r²SCAN+rVV10 fit to collinear orders' energies, with a classical Monte Carlo", "program": "The DFT code and UppASD 6.0.2", "known_error": "Our tests had too few crystals with such spins to give its error."}, "notes": ["These values belong to the calculated collinear order, which may well not be the real one, and another order would have others.", "The couplings are from the energies of collinear orders, with the relaxed crystal held. 16 runs were made, in cells of up to 24 atoms. The k-meshes have 30 to 63 points.", "The Curie–Weiss temperature is much rougher than an ordering temperature, and can have the wrong sign where couplings compete.", "With the same couplings, quantum spins S would have mean-field and Curie–Weiss temperatures (S + 1)/S times as large as these classical ones.", "The remaining notes are on the crystal's structure and ground state.", "r²SCAN leaves the 4f electron of trivalent Ce at the Fermi level, which can make an insulator a metal. A partly filled 4f shell has several states in r²SCAN, and a calculation can end in one that is up to 0.1 eV per atom above the lowest.", "Beside the open 4f shell of trivalent Ce, Eu or Yb, the gap in r²SCAN+rVV10 usually opens at the 4f levels, and was 4 to 8 times too narrow in our tests on five oxides.", "r²SCAN+rVV10 can choose the wrong magnetic order, or give one to a crystal that really has none."], "caution": "Some of these results are doubtful; see the notes after them.", "structure": {"cell": {"a": 7.236, "b": 12.533, "c": 7.976, "beta": 107.61}, "sites": [["Rb", "2a", 0, 0, 0], ["Rb", "4g", 0, 0.3319, 0], ["Ce", "4h", 0, 0.1665, 0.5], ["Y", "2d", 0, 0.5, 0.5], ["S", "4i", 0.2422, 0, 0.6977], ["S", "8j", 0.2276, 0.3381, 0.6971]], "relaxed_in": "r²SCAN+rVV10", "starting_structure": "a calculated one from the Alexandria database"}, "values": {"curie_temperature_K": null}, "ground_state": {"method": "r²SCAN+rVV10", "program": "dft", "energy_above_hull_meV_per_atom": 4, "magnetic_order": "ferromagnetic", "kind_of_order_is_decided_in_this_method": false}, "notes_on_the_results": {"notes": ["Those differ slightly, which adds to the error of any difference between the runs, and can by itself fail a check.", "Because of the f moments of Ce, none of the figures below is given as a value.", "They are fitted to E = −Σ J e·e over pairs of unit vectors, so a positive J favours parallel spins. There are 7 couplings, out to 8.4 Å, which take in those of longer bonds. Of the couplings, 1 is too small to tell from none, and taken as none. The fit has no separate term for one bond within that reach, at 8.36 Å, so its coupling is either missing or taken in by others. The fit misses the energies by 0.00 meV per spin, where those energies span 0.43 meV per spin. The spins are Ce 1.0 μB, by the orders' net moments. Spin–orbit coupling is left out, and the functional describes the f moments of Ce badly, so what follows may be far from the truth.", "The chief couplings in meV, each with the first atom's number of such neighbours: Ce–Ce +0.12 (1 at 4.18 Å), +0.11 (2 at 4.18 Å), −0.01 (6 at 7.24 Å), 0.00 (2 at 7.98 Å), +0.04 (2 at 8.35 Å).", "All of one atom's couplings add up to: Ce +0.38 meV.", "In the model this order is stable against every small turn, so no spiral, canting or other order lies lower.", "In a classical Monte Carlo (UppASD) it orders at 0.76 K, against 1.5 K in mean field. The Curie–Weiss temperature is +1.5 K for these classical spins.", "Magnons, by UppASD's linear spin-wave theory without anisotropy: their band is 1.7 meV wide, and the stiffness D of ħω = Dq² is 1.7 meV Å², the geometric mean of three principal values that run from 0.28 to 6.0. That is an exchange stiffness A of 0.00 pJ/m.", "The remaining notes are on the crystal's structure and ground state.", "The magnetic order is undecided, since the lowest states are too close to rank with confidence.", "The gap depends on the order: in r²SCAN+rVV10 and on the same k-points, another state, with opposed spins and no net moment, has a gap that is 0.11 eV wider."]}, "run_times": {"this_property": ["r²SCAN+rVV10 single point, 7 runs (spin-polarised): from 19 s to 51 s (both of those: 24 atoms, 32 k-points) on 16 vCPUs, summing to 4.1 min.", "r²SCAN+rVV10 single point, 9 runs (spin-polarised): from 38 s (12 atoms, 63 k-points) to 2.6 min (24 atoms, 32 k-points) on 16 vCPUs (Intel Xeon), summing to 14 min.", "UppASD, classical Heisenberg Monte Carlo temperature scan with the model's ground state and spin waves (2 spins and 13 couplings per cell, supercells of some thousands of spins): 33 s on 16 vCPUs (AMD EPYC).", "Together these used 5.1 vCPU-hours."]}}